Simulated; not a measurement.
{"step": "the N vacancy + H₂ → 2 H on its cations, in a cell of charge +1", "site": "a vacancy of N", "place": "3.9 Å into the GaN from interface 1, the Ga face, (0001), of GaN under SiO₂", "stack": "SiO₂ on the polar faces of GaN", "series": ["the reactions of one N vacancy (at N101, a vacancy of N) in a stack of SiO₂ on the polar faces of GaN, by the reagent", "the step the N vacancy + H₂ → 2 H on its cations, in a cell of charge +1, at the N vacancy of GaN in a stack of SiO₂ on the polar faces of GaN, by its depth at interface 1, the Ga face, (0001), of GaN under SiO₂"], "model": "The clean cell has 266 atoms and is 11.5 × 11.5 Å in the plane. It repeats 12 Å of GaN and 13 Å of amorphous SiO₂, with no vacuum. In the plane the GaN has r²SCAN's lattice constant (a = 3.184 Å). The film is one small, fully bonded network of about 2.3 g/cm³, which stands in for the glass. Interface 1 has 12 Ga–O bonds to the film. Interface 2 has seven N–Si and four N–Ga bonds to the film, with four Ga atoms in the film beside it. Both faces' bonding was chosen by counting electrons, to fill every bond and to offset the crystal's polarisation. The cell has one threefold Ga atom and three threefold O atoms. The cell is one of 48 networks that were annealed by switching bonds under a model of springs, with six H atoms on chosen sorts of site. The learned potential PET-MAD relaxed the lowest, and r²SCAN chose among eight for a low energy, a clean gap, a small field in the channel and a usual density. The cell was aged until 47 anneals and pushes with PET-MAD proposed nothing that r²SCAN put 0.01 eV lower. r²SCAN then relaxed its atoms and its period. A real interface has many local structures, and this is only one.", "method": "Plane-wave PAW DFT in our DFT code, with waves that fade out about a cutoff of 510 eV and end at 561, the one k-point (¼, ¼, ¼) and 0.01 eV of Gaussian smearing. A model of springs sketched routes for this step, with its possible partners and the sides from which they meet. A learned potential followed those, and proposed 3 routes. The meta-GGA r²SCAN took a single point at each one's top, and relaxed the ends of each, with all atoms free in a fixed lattice. It ran a climbing-image nudged elastic band of five inner images on 3 of them, and the one with about the lowest top is given, with a preference for the named bonds and for low ends. The screened hybrid HSE06 then relaxed that route's ends and band again. The values in the double range-separated hybrid HISS are single points on HSE06's structures. A charge's periodic images are removed by this study's own solution of Komsa and Pasquarello's model for layered dielectrics. A band edge is the bulk's in the same functional, lined up by the potential in its layer. Every functional's start, top and end were solved with a search for lower electronic states. This is one step at one site of one model, and another mechanism can be lower. The energies have no vibrations, tunnelling or temperature.", "known_errors": "Against 10 measured activation energies of H₂'s reaction with dangling bonds and of the H's loss, with zero-point terms, HSE06 was 0.35 eV off on average (16% of their size). That missed our marks, but beat predicting no change between like cases. The others' mean misses were: HISS 0.36 eV (17%), r²SCAN 0.39 eV (18%). At the Si and Ge of a channel, its barriers counted from H₂ in the gas were on average 0.33 eV too low (21%), and its energies to free an H atom 0.48 eV too high (18%). Some of the measured barriers count from H₂ dissolved in the oxide, which could move that first error by 0.1 eV (6%) either way. Those are all in Si, SiGe, SiC or SiO₂, and no other material's, passivant's or step's energy was checked. In 162 cases drawn at random, a wider search from another seed found a top over 0.1 eV lower in r²SCAN for 11, by up to 1.05 eV (65% of its barrier). In 124 cases, VASP's r²SCAN barrier on the same structures differed by 0.01 eV on average (0.9%).", "notes": ["In HSE06 and r²SCAN the start's H₂ is stretched, so it is bound to the site and not free.", "In r²SCAN another route's end, with the products placed otherwise, lies 0.10 eV under this one's, so the barrier from there is that much higher."], "conventions": "The reaction energy is the end's less the start's. Each is this route's own local minimum, with the reactants or the products side by side, and their lowest form can lie well under it. Atoms keep their numbers in the clean stack, but for added ones and the site's own H, which follow those, and z runs across the layers. Each near atom is given in one periodic image, so a bond may cross the cell's edge. An IAO charge is an atom's charge in our DFT code's intrinsic atomic orbitals. This thin cell's gap is wider than the bulk's, so it can hold a carrier on atoms that it would leave in a thick layer.", "bonds_in_HSE06": {"broken": ["H267–H268"], "formed": ["Ga113–H268", "Ga115–H268", "Ga118–H267"]}, "barrier_eV": {"HSE06": 0.1, "HISS": 0.13, "r²SCAN": 0.05}, "reverse_barrier_eV": {"HSE06": 1.93, "HISS": 2.22, "r²SCAN": 1.92}, "reaction_energy_eV": {"HSE06": -1.83, "HISS": -2.1, "r²SCAN": -1.87}, "agreement_of_the_functionals": {"spread_of_the_barrier": "0.08 eV, or 80% of HSE06's barrier", "all_give_the_reaction_energy_one_sign": true}, "paths": {"HSE06": {"distance_along_it_angstrom": [0.0, 0.81, 1.29, 1.85, 2.33, 2.85, 3.31], "uncorrected_energy_eV": [0.0, 0.09, -0.36, -1.14, -1.48, -1.77, -1.83], "lengths_angstrom": {"Ga86–H267": [1.98, 1.69, 1.57, 1.58, 1.63, 1.69, 1.71], "Ga113–H267": [2.63, 2.56, 2.59, 2.56, 2.59, 2.77, 2.93], "Ga113–H268": [2.28, 2.22, 2.15, 2.15, 1.89, 1.72, 1.68], "Ga115–H268": [2.77, 2.27, 1.96, 1.7, 1.73, 1.76, 1.79], "Ga118–H267": [2.54, 2.45, 2.43, 2.26, 1.99, 1.78, 1.76], "H267–H268": [0.78, 0.91, 1.35, 1.77, 1.83, 1.88, 1.88]}}, "r²SCAN": {"distance_along_it_angstrom": [0.0, 0.65, 1.14, 1.7, 2.19, 2.7, 3.14], "uncorrected_energy_eV": [0.0, 0.04, -0.31, -1.11, -1.51, -1.81, -1.87], "lengths_angstrom": {"Ga86–H267": [1.92, 1.69, 1.57, 1.56, 1.62, 1.69, 1.71], "Ga113–H267": [2.61, 2.56, 2.57, 2.56, 2.6, 2.76, 2.91], "Ga113–H268": [2.27, 2.21, 2.12, 2.11, 1.87, 1.71, 1.68], "Ga115–H268": [2.7, 2.31, 1.99, 1.71, 1.72, 1.76, 1.77], "Ga118–H267": [2.53, 2.45, 2.42, 2.28, 1.98, 1.77, 1.75], "H267–H268": [0.79, 0.89, 1.28, 1.72, 1.83, 1.88, 1.89]}}}, "hydrogen's_vibrations_in_r²SCAN": {"moving_atoms_with_all_others_held": ["H267", "H268"], "harmonic_modes_per_cm": {"start": [439, 685, 870, 980, 1043, 3471], "top": ["277i", 637, 903, 1023, 1469, 2235], "end": [622, 753, 812, 1222, 1486, 1593]}, "zero_point_energy_to_add_eV": {"barrier": {"H": -0.076, "D": -0.054}, "reverse_barrier": {"H": -0.014, "D": -0.01}, "reaction_energy": {"H": -0.062, "D": -0.044}}}, "rates": {"about": "Estimates as (kT/h) exp(−barrier/kT), with any zero-point term above, and with no entropy or tunnelling. They are for atoms that already lie as at that end, so the supply of a reactant isn't in them. A barrier under 0.15 eV has none, nor has a path with no top between its ends, or an end that is held or that lies over a dip. The isotope ratio is from the harmonic partition functions of the modes above. An error of 0.1 eV is a factor of 18 at 125 °C, and of 6 at 400 °C.", "reverse at 125 °C": {"log10_per_second": {"HSE06": -11.3, "HISS": -15.0, "r²SCAN": -11.2}, "spread_in_decades": 3.8, "rate_over_that_with_D_for_every_moving_H": 1.2}, "reverse at 400 °C": {"log10_per_second": {"HSE06": -1.2, "HISS": -3.4, "r²SCAN": -1.1}, "spread_in_decades": 2.3, "rate_over_that_with_D_for_every_moving_H": 1.3}}, "electrons_in_HSE06": {"gap of GaN, eV": 3.21, "start": {"iao_charges": {"H267": 0.0, "H268": 0.05, "Ga115": 0.55, "Ga118": 0.68, "Ga86": 0.87, "Ga113": 0.73}, "localised orbitals over the valence edge of GaN": [{"eV": 0.41, "spin": "both", "filling": 1.0, "largest_shares": {"Ga115": 0.17, "H268": 0.11, "Ga118": 0.09, "Ga113": 0.08}}, {"eV": 3.35, "spin": "both", "filling": 0.0, "largest_shares": {"Ga113": 0.13, "Ga118": 0.08, "H268": 0.06, "Ga115": 0.04}}]}, "top": {"iao_charges": {"H267": -0.1, "H268": 0.06, "Ga115": 0.58, "Ga118": 0.74, "Ga86": 0.81, "Ga113": 0.75}, "localised orbitals over the valence edge of GaN": [{"eV": 0.68, "spin": "both", "filling": 1.0, "largest_shares": {"H268": 0.15, "H267": 0.14, "Ga115": 0.12, "Ga113": 0.06}}, {"eV": 3.3, "spin": "both", "filling": 0.0, "largest_shares": {"Ga113": 0.1, "Ga118": 0.09, "H268": 0.09, "N95": 0.04}}]}, "end": {"iao_charges": {"H267": -0.18, "H268": -0.18, "Ga115": 0.82, "Ga118": 0.8, "Ga86": 0.79, "Ga113": 0.78}, "localised orbitals over the valence edge of GaN": [{"eV": 3.71, "spin": "both", "filling": 0.0, "largest_shares": {"Ga115": 0.09, "H268": 0.09, "H267": 0.07, "Ga113": 0.06}}]}}, "ends_in_HSE06": {"start": [{"atom": "H267", "bonds_angstrom": {"H268": 0.779}}, {"atom": "H268", "bonds_angstrom": {"H267": 0.779}}, {"atom": "Ga115", "bonds_angstrom": {"N130": 1.946, "N100": 1.976, "N103": 1.984}, "bond_angles_degrees": [103.9, 107.4, 108.6]}, {"atom": "Ga118", "bonds_angstrom": {"N133": 1.933, "N104": 1.94, "N102": 1.956}, "bond_angles_degrees": [106.0, 112.5, 117.2]}, {"atom": "Ga86", "bonds_angstrom": {"N70": 1.872, "N68": 1.887, "N73": 1.889}, "bond_angles_degrees": [117.2, 117.2, 120.2]}, {"atom": "Ga113", "bonds_angstrom": {"N95": 1.927, "N98": 1.94, "N128": 1.948}, "bond_angles_degrees": [107.3, 115.9, 118.6]}], "end": [{"atom": "H267", "bonds_angstrom": {"Ga86": 1.712, "Ga118": 1.758}, "bond_angles_degrees": [147.3]}, {"atom": "H268", "bonds_angstrom": {"Ga113": 1.677, "Ga115": 1.792}, "bond_angles_degrees": [156.8]}, {"atom": "Ga115", "bonds_angstrom": {"H268": 1.792, "N100": 1.896, "N130": 1.903, "N103": 1.932}, "bond_angles_degrees": [88.1, 95.9, 111.3, 113.0, 116.8, 130.1]}, {"atom": "Ga118", "bonds_angstrom": {"H267": 1.758, "N102": 1.904, "N104": 1.914, "N133": 1.953}, "bond_angles_degrees": [92.4, 98.4, 111.8, 114.5, 114.6, 123.4]}, {"atom": "Ga86", "bonds_angstrom": {"H267": 1.712, "N73": 1.907, "N70": 1.911, "N68": 1.913}, "bond_angles_degrees": [89.9, 109.6, 110.2, 115.0, 115.3, 115.8]}, {"atom": "Ga113", "bonds_angstrom": {"H268": 1.677, "N95": 1.919, "N98": 1.935, "N128": 1.964}, "bond_angles_degrees": [94.5, 95.3, 109.2, 115.0, 119.7, 121.5]}]}, "near_atoms_in_HSE06_angstrom": {"start": {"H268": [-0.36, 0.33, -0.31], "H267": [-0.82, 0.77, -0.76], "Ga118": [0.73, 1.6, 1.08], "Ga86": [0.21, -0.19, -2.14], "Ga113": [-1.69, -0.81, 1.16], "Ga115": [1.43, -1.39, 0.92], "N98": [-2.83, 0.52, 0.31], "N102": [-0.61, 2.8, 0.31], "N68": [-1.58, -0.75, -2.4], "N73": [0.69, 1.61, -2.43], "N70": [1.54, -1.48, -2.37], "N104": [2.42, 2.08, 0.25], "N95": [-2.0, -2.49, 0.26], "Ga87": [-0.64, 2.84, -1.68], "Ga83": [-2.87, 0.54, -1.68], "N100": [1.06, -3.21, 0.23], "N103": [3.25, -0.99, 0.24], "Ga116": [-2.37, 2.29, 0.98], "N133": [0.68, 1.56, 3.01], "Ga146": [0.18, -0.27, 3.58], "N128": [-1.65, -0.78, 3.1], "N130": [1.51, -1.51, 2.86], "Ga89": [2.44, 2.08, -1.72], "Ga112": [-0.68, -3.77, 0.9], "N71": [-2.4, 2.32, -2.34], "Ga119": [-0.16, 4.62, 0.94], "Ga53": [-1.58, -0.74, -4.36], "Ga149": [2.53, 1.88, 3.49], "Ga110": [-4.64, 0.04, 0.95], "Ga58": [0.68, 1.6, -4.4], "Ga148": [3.26, -0.87, 3.38], "Ga55": [1.56, -1.5, -4.36], "Ga145": [1.08, -3.3, 3.43], "Ga140": [-2.13, -2.63, 3.55], "Ga120": [2.91, 3.84, 0.98], "Ga109": [-3.82, -3.01, 0.83], "N41": [0.21, -0.22, -4.97], "Ga114": [2.41, -4.51, 0.78]}, "top, those over 0.1 Å from the start": {"H268": [0.0, 0.0, 0.0], "H267": [-0.44, 0.45, -0.67]}, "end, those over 0.1 Å from the start": {"H268": [-0.07, -0.92, 0.99], "H267": [0.51, 0.38, -0.23], "Ga118": [0.73, 1.71, 0.9], "Ga86": [0.27, -0.1, -1.85], "Ga115": [1.57, -1.65, 1.0], "N68": [-1.5, -0.69, -2.29], "N133": [0.65, 1.5, 2.84], "Ga53": [-1.52, -0.69, -4.27]}}, "other_routes_in_r²SCAN": ["Its top lies 0.03 eV over the given one's.", "Its top lies 0.04 eV over the given one's."], "run_times": ["r²SCAN relaxation in our DFT code (266 atoms): 59 s on 16 vCPUs (AMD EPYC).", "r²SCAN single point with a search for lower states in our DFT code, 4 runs (266 to 267 atoms): 203 to 255 s each on 16 vCPUs (AMD EPYC, Intel Xeon, Intel Xeon 6975P-C).", "sketches of the reaction's routes from a model of springs: 4 s on 2 vCPUs (AMD EPYC).", "searches for saddles and their ends with a learned potential, and not DFT (267 atoms): 29 s on one shared H100.", "r²SCAN single point in our DFT code, 3 runs (267 atoms): 47 to 55 s each on 16 vCPUs (AMD EPYC, AMD EPYC 9R45).", "r²SCAN relaxation of a reaction's end in our DFT code, 6 runs (267 atoms): 117 to 236 s each on 16 vCPUs (AMD EPYC, AMD EPYC 9755, Intel Xeon).", "r²SCAN elastic band in our DFT code, 3 runs (267 atoms): 871 to 1,626 s each on 16 vCPUs (AMD EPYC, Intel Xeon, Intel Xeon 6975P-C).", "HSE06 relaxation in our DFT code (266 atoms): 371 s on 16 vCPUs (AMD EPYC).", "HSE06 single point with a search for lower states in our DFT code (266 atoms): 41 s on one H200.", "HSE06 relaxation of a reaction's end in our DFT code, 2 runs (267 atoms): 358 to 836 s each on 16 vCPUs (AMD EPYC, Intel Xeon).", "HSE06 elastic band in our DFT code (267 atoms): 101 s on one H100.", "HSE06 single point with a search for lower states in our DFT code, 3 runs (267 atoms): 700 to 2,369 s each on 32 vCPUs (Intel Xeon).", "HISS single point with a search for lower states in our DFT code, 3 runs (267 atoms): 1,012 to 2,886 s each on 32 vCPUs (AMD EPYC, Intel Xeon).", "HISS single point with a search for lower states in our DFT code (266 atoms): 93 s on one H200.", "r²SCAN displacements of hydrogen in our DFT code, 3 runs (267 atoms): 340 to 855 s each on 16 vCPUs (AMD EPYC 9R45, Intel Xeon)."]}